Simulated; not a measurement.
{"formula": "MgNb2Rh3", "space_group": "P4/mmm", "property": "relaxed structure and formation energy", "method": {"name": "r²SCAN", "program": "dft", "known_error": "On alloys and other crystals with few anions or none in our tests, it missed measured formation enthalpies by 0.05 eV per atom and volumes by 1.5% on average. Its competing phases and elements may have used any of our builds. Put on one zero, their energies agreed within 0.13 meV per atom in nine of ten, but about one magnetic run in fifty ended in another state."}, "notes": ["A learned potential took the relaxation's first steps, and DFT finished it. No distortion of lower symmetry was looked for, except any that an order of spins or orbitals brings, so the crystal may be unstable against one.", "The hull is built from a list of measured and predicted phases of these elements, in the same method. Most of those were relaxed by a learned potential and then loosely by DFT, which in a few left the potential's cell as it was.", "In our tests the cohesive energies of 22 transition metals missed by 0.4 eV per atom on average, and a compound carries its elements' errors in proportion.", "The states at the Fermi level are averaged over about 0.1 eV.", "A label such as Rh1 counts that element's sites, in the structure's order.", "The formation energy is relative to hcp Mg, bcc Nb and fcc Rh.", "Our list of phases has no other structure of this formula, so none was compared."], "structure": {"cell": {"a": 2.944, "c": 10.69}, "sites": [["Mg", "1a", 0, 0, 0], ["Nb", "2g", 0, 0, 0.3244], ["Rh", "1d", 0.5, 0.5, 0.5], ["Rh", "2h", 0.5, 0.5, 0.1632]], "relaxed_in": "r²SCAN", "before_relaxation": {"source": "a calculated one from the Alexandria database", "space_group": "P4/mmm", "cell": {"a": 2.974, "c": 10.719}, "sites": [["Mg", "1a", 0, 0, 0], ["Nb", "2g", 0, 0, 0.3248], ["Rh", "1d", 0.5, 0.5, 0.5], ["Rh", "2h", 0.5, 0.5, 0.1614]]}}, "values": {"formation_energy_eV_per_atom": -0.485, "energy_above_hull_meV_per_atom": 43, "cohesive_energy_eV_per_atom": 5.63, "band_gap_eV": 0.0, "states_at_fermi_level_per_eV_per_atom": 0.81, "unenhanced_sommerfeld_coefficient_mJ_per_K2_per_mol_of_atoms": 1.92, "density_g_per_cm3": 9.3, "volume_Å3_per_atom": 15.44, "magnetic_order": "none", "dimensions_of_bonding": 3, "is_polar": false, "nearest_neighbours_Å": {"Nb–Rh": 2.7, "Mg–Rh": 2.72}, "neighbours": {"Mg": "8 Rh at 2.72 Å and 4 Mg at 2.94 Å [cuboctahedron]", "Nb": "8 Rh (4 at 2.70 and 4 at 2.80 Å) and 4 Nb at 2.94 Å [cuboctahedron]", "Rh1": "8 Nb at 2.80 Å and 4 Rh at 2.94 Å [cuboctahedron]", "Rh2": "4 Nb at 2.70 Å, 4 Mg at 2.72 Å and 4 Rh at 2.94 Å [cuboctahedron]"}, "shortest_distances_of_other_pairs_Å": {"Mg–Nb": 3.47}, "lowest_mixture_of_other_formulas": [{"formula": "Mg2NbRh3", "space_group": "P-3m1", "share_of_atoms": 0.5, "formation_energy_eV_per_atom": -0.604, "structure_is_by_analogy": true}, {"formula": "NbRh", "space_group": "P4/mmm", "share_of_atoms": 0.5, "formation_energy_eV_per_atom": -0.452, "structure_is_from": "the Materials Project"}], "energy_above_that_mixture_meV_per_atom": 43}, "notes_on_the_results": {"notes": ["No lower state came from starting with parallel or opposed spins."]}, "run_times": {"relaxation_and_ground_state": ["The learned potential PET-MAD, first guess at the structure, which DFT may not use (6 atoms): 9 s on 4 vCPUs (Intel Xeon).", "r²SCAN single point, 13 runs: from 6 s (6 atoms, 392 k-points, light settings) to 26 s (12 atoms, 200 k-points, spin-polarised, light settings) on 4 vCPUs (AMD EPYC), summing to 3.0 min.", "r²SCAN relaxation (6 atoms, 392 k-points, 5 steps): 16 s on 4 vCPUs (AMD EPYC).", "r²SCAN relaxation (6 atoms, 972 k-points, 5 steps): 10 s on 16 vCPUs (AMD EPYC).", "r²SCAN single point with band energies (6 atoms, 484 k-points, bands at 238 k-points): 16 s on 4 vCPUs (AMD EPYC).", "Together these used 18 vCPU-minutes."]}}